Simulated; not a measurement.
{"formula": "Mg3Pd4Al7", "space_group": "C2/m", "property": "Bader charges", "method": {"name": "r²SCAN, with Bader's analysis of the density", "program": "our DFT code", "known_error": "In our tests on over 100 crystals, our DFT code's and VASP's mean charges of an element differed by 0.01 e in the median, and by about 0.3 e at most, in perchlorates, where our DFT code's match a calculation with all the electrons."}, "notes": ["Sites are numbered by element in the order of the structure's list, and are given only where an element's atoms differ by 0.05 e or more.", "A Bader charge is not an oxidation state: in a salt it's usually smaller, and in an alloy it also counts how the atoms share the space.", "Our own script averages the atoms' charges, and gives any maximum of the density on a bond between two like atoms of a non-metal or metalloid to those atoms.", "Electrons between the atoms, as in an electride, count as an atom's unless the density has a maximum there."], "values": {"mean_charges_e": {"Mg": 1.6, "Pd": -3.17, "Al": 1.13}, "charges_of_unlike_sites_e": {"Pd1": -3.3, "Pd2": -3.05, "Al1": 0.39, "Al2": 1.1, "Al3": 1.47, "Al4": 1.18}, "mean_basin_volumes_Å3": {"Mg": 6.5, "Pd": 33.9, "Al": 11.8}}, "structure": {"cell": {"a": 14.317, "b": 4.134, "c": 9.225, "beta": 119.53}, "sites": [["Mg", "2a", 0, 0, 0], ["Mg", "4i", 0.3172, 0, 0.3153], ["Pd", "4i", 0.114, 0, 0.8153], ["Pd", "4i", 0.3194, 0, 0.7177], ["Al", "2c", 0, 0, 0.5], ["Al", "4i", 0.1573, 0, 0.4155], ["Al", "4i", 0.318, 0, 0.9877], ["Al", "4i", 0.4918, 0, 0.7142]], "relaxed_in": "r²SCAN", "starting_structure": "a calculated one from the Alexandria database"}, "ground_state": {"method": "r²SCAN", "program": "our DFT code", "energy_above_hull_meV_per_atom": 91, "magnetic_order": "none"}, "run_times": {"this_property": ["Our DFT code, r²SCAN single point with Bader charges (14 atoms, 400 k-points): 27 s on 16 vCPUs (Intel Xeon)."]}}